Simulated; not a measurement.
{"formula": "RhSbS3", "space_group": "P2_1/m", "property": "refractive index and optical absorption", "method": {"name": "r²SCAN+rVV10 by independent particles, moved to HSE06's gap, without excitons, local fields, phonons or spin–orbit coupling", "program": "dft", "known_error": "In our tests on 54 crystals with direct gaps over 1.2 eV, it missed the refractive index measured below the gap by 3% on average, while Abbe numbers were about a quarter too high, and absorption near the edge was often only half the measured."}, "notes": ["Local fields would lower the index and the absorption most for light polarised perpendicular to its layers. In our tests on four layered semiconductors, that index less the one within the layers was 0.2 to 0.6 too high, so a large birefringence may be half the real one, and a small one many times too small or of the wrong sign. If p, d or f levels of Sb form a band edge, spin–orbit coupling mixes them, which can brighten a weak or forbidden transition, though not one that parity forbids, and can shrink the spread between polarisations.", "The onsets share the error of HSE06's gap. In our tests on 13 compounds of Ru, Rh or Os without moments, to which it gave under 2.3 eV, HSE06's gap was always wider than the measured one, by 0.35 eV on average.", "Coordinates of k are in the reciprocal axes of the conventional cell."], "caution": "The crystal's structure or ground state is in some doubt; see the notes after the results.", "values": {"refractive_index_at_long_wavelengths": 4.07, "electronic_permittivity": 16.6, "refractive_index_at_589_nm": 4.1, "refractive_index_at_589_nm_by_polarisation": {"nearly perpendicular to the bc plane": 3.68, "along b": 4.27, "at 10° from c": 4.35}, "birefringence_at_long_wavelengths": 0.837, "birefringence_at_589_nm": 0.667, "abbe_number": null, "onset_of_direct_absorption_at_1_per_μm_eV": 1.08, "onset_above_band_gap_eV": 0.44, "onset_of_direct_absorption_at_10_per_μm_eV": 1.19, "direct_absorption_at_589_nm_per_μm": 29, "efficiency_of_an_ideal_solar_cell_0.5_μm_thick_by_direct_absorption_percent": 14.9}, "structure": {"cell": {"a": 6.323, "b": 3.637, "c": 8.96, "beta": 90.41}, "sites": [["Rh", "2e", 0.0804, 0.25, 0.3339], ["Sb", "2e", 0.4143, 0.25, 0.6999], ["S", "2e", 0.0632, 0.25, 0.8185], ["S", "2e", 0.3911, 0.25, 0.1613], ["S", "2e", 0.8066, 0.25, 0.5119]], "relaxed_in": "r²SCAN+rVV10", "starting_structure": "a calculated one from the Alexandria database"}, "ground_state": {"method": "r²SCAN+rVV10", "program": "dft", "energy_above_hull_meV_per_atom": 100, "magnetic_order": "none"}, "notes_on_the_results": {"notes": ["Every transition is moved up by 0.48 eV, which makes the least direct gap 1.08 eV, as in HSE06. The band gap in HSE06 is 0.64 eV, and without phonons nothing is absorbed between the two.", "The transition across r²SCAN+rVV10's least direct gap, at a point near k = (0.11, 0, −0.49), is weak: its Kane energy 2|p|²/m is 0.67 eV, as a mean over polarisations. The first transition at that point whose mean Kane energy is 1 eV or more lies 2.12 eV higher.", "Some polarisation reaches 1 per μm at 1.08 eV, and at 1.17 eV all of them do, a spread of 0.09 eV. The first polarisation lies nearly perpendicular to the bc plane and the last along c, 83° apart.", "Up to 8 eV, the mean ε₂, smoothed by 0.1 eV, has peaks of 17 at 1.4 eV and 15 at 3.2 eV.", "Light of 589 nm lies above the direct gap, so the index there is the real part of a complex one, which we haven't tested and which can change fast with the wavelength. The mean index doesn't rise from 656 nm to 486, where it is 4.16 and 3.61, so it has no Abbe number.", "Sunlight (AM1.5G) offers 61.1 mA/cm² above the band gap of 0.64 eV, of which a film 500 nm thick on a mirror, with no reflection at its front, absorbs 44.5 by direct transitions. With only the radiative loss of a perfect absorber with that gap, a film's efficiency would be 14.9%. With so indirect a gap a real film also absorbs with a phonon's help, as silicon does, and could be far more efficient.", "The remaining notes are on the crystal's structure and ground state.", "Another structure of this formula, one from Alexandria in space group Pnma, lies 96 meV per atom below the crystal.", "In r²SCAN+rVV10, a gap as narrow as this crystal's is often half the real one, or less."]}, "run_times": {"this_property": ["HSE06 single point with band energies (10 atoms, 72 k-points, bands at 11 k-points): 24 s on 16 vCPUs (AMD EPYC).", "HSE06 single point (10 atoms, 72 k-points): 17 s on 16 vCPUs (AMD EPYC).", "r²SCAN+rVV10 single point with independent-particle optics (10 atoms, 160 k-points, 80-point k-mesh for the optics, 100 bands, k·p interpolation between the k-points): 54 s on 4 vCPUs (AMD EPYC).", "r²SCAN+rVV10 single point with independent-particle optics (10 atoms, 160 k-points, 1 k-point for the optics, 25 empty bands): 36 s on 4 vCPUs (AMD EPYC).", "Together these used 17 vCPU-minutes."]}}